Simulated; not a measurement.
{"formula": "Ta2Co2GaSb", "space_group": "I-42d", "property": "spin–orbit splittings at the band edges", "method": {"name": "r²SCAN with spin–orbit coupling", "program": "dft", "known_error": "In our tests on 11 semiconductors with no atom heavier than tellurium, r²SCAN's split-off energies were typically 5% under the measured ones (in Carrier and Wei, arXiv:cond-mat/0403409), while its gaps are usually too narrow, and its spin splittings have had only one test against measurement (Sakano et al., arXiv:1205.3005)."}, "notes": ["The bands, and so the gap, were made self-consistent with spin–orbit coupling, with no atom moved.", "The remaining notes are on the crystal's structure and ground state.", "In an intermetallic compound, boride, carbide or silicide of a transition metal, the gap in r²SCAN can be too wide as well as too narrow."], "structure": {"cell": {"a": 5.809, "c": 11.577}, "sites": [["Ta", "8c", 0, 0, 0.2428], ["Co", "8d", 0.2501, 0.25, 0.125], ["Ga", "4a", 0, 0, 0], ["Sb", "4b", 0, 0, 0.5]], "relaxed_in": "r²SCAN", "starting_structure": "a calculated one from the Open Quantum Materials Database"}, "values": {"r²SCAN_gap_without_the_coupling_eV": 1.19, "r²SCAN_gap_with_the_coupling_eV": 1.14, "valence_top_at": "Γ", "conduction_bottom_at": "Γ", "valence_spin_splitting_meV": 0, "valence_spin_splitting_coefficient_α_eV_Å": 0.13, "conduction_spin_splitting_meV": 0, "conduction_spin_splitting_coefficient_α_eV_Å": "under 0.05"}, "ground_state": {"method": "r²SCAN", "program": "dft", "energy_above_hull_meV_per_atom": 0, "magnetic_order": "none"}, "notes_on_the_results": {"notes": ["Without the coupling, neither edge is a threefold level that lies clear of the other bands, so no split-off energy is given.", "Spins at the valence edge: the band's two branches lie within 1 meV of each other. Near Γ they part by 2αk, with a linear coefficient α of 0.13 eV Å across [0 0 1] and next to nothing along it. The two branches carry next to no spin.", "Spins at the conduction edge: the band's two branches lie within 1 meV of each other. Near Γ they have no splitting that is linear in k, or one with a coefficient under 0.05 eV Å. The fit gives about 0.047, which is too small to be resolved here."]}, "run_times": {"this_property": ["r²SCAN+SOC single point with band energies (12 atoms, 75 k-points, with a search for the band edges over many further k-points): 49 s on 16 vCPUs (AMD EPYC)."]}}